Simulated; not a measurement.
{"formula": "Rb3KHg2F9", "space_group": "P-3m1", "property": "orbital make-up of the electronic states", "method": {"name": "r²SCAN, with Löwdin's projections of the states", "program": "our DFT code", "known_error": "In our tests on 61 crystals, our DFT code and VASP agreed within 0.05 eV on a centre and 1 point on a share nine times in ten, but another choice of orbitals often changes a share by 10 to 60% of itself, and typically moves a centre by 0.1 eV, or by 0.3 for an early metal's d and 0.7 for a metal's p."}, "notes": ["Our DFT code projects the states on free atoms' orbitals, made orthogonal by Löwdin's method, and our own script averages over energy, so counts and shares are approximate.", "A shell's centre is the mean energy of the middle 80% of its filled states, over all its element's atoms, and its marks are the means around their 10% and 90% points. Its count includes its share of the bonds, so a formally empty shell has one too.", "What a shell has below the lowest energy that is counted, as in the 2s bands of N, O and F, is left out, so its count can be short.", "Energies are from the Fermi level, and states are counted down to −12 eV, or −17 for Rb 4p, K 3p and Hg 5d. A shell may have gaps between its marks, so its centre is a mean and needn't be a level. Weight in a distant band can pull a mark far out, and the centre too.", "Densities of states are of both spins, and are converged to about 5%, except beside narrow peaks and in dips. Those at the Fermi level are averaged over about 0.1 eV, so beside a steep edge they take in its tail.", "The empty d shells of Rb and K aren't projected on, though those of Ca, Sr and Ba are. So the other atoms' figures take in part of that weight, and can read up to about a fifth higher than they would beside one of those three.", "The rest of the states lies in shells that aren't named, such as most elements' outer s, or in no orbital, as between the atoms. Most metals' empty p shells aren't projected on, so their neighbours' counts and shares take in part of that weight.", "These states are calculated without spin–orbit coupling, which would split Hg 5d and Rb 4p.", "The remaining notes are on the crystal's structure and ground state.", "Without a U, r²SCAN can turn an insulating oxide or halide with moments into a metal.", "r²SCAN can give a metal moments that are too large, or that the real one lacks, and can choose the wrong order."], "caution": "The crystal's structure or ground state is in some doubt; see the notes after the results.", "structure": {"cell": {"a": 6.462, "c": 7.982}, "sites": [["Rb", "1a", 0, 0, 0], ["Rb", "2d", "1/3", "2/3", 0.3425], ["K", "1b", 0, 0, 0.5], ["Hg", "2d", "1/3", "2/3", 0.8433], ["F", "3e", 0.5, 0, 0], ["F", "6i", 0.1729, 0.8271, 0.6897]], "relaxed_in": "r²SCAN", "starting_structure": "a calculated one from the Alexandria database"}, "values": {"filled_shells": {"Rb 4p": {"electrons_per_atom": 6.0, "centre_eV": -9.02, "lower_mark_eV": -9.2, "upper_mark_eV": -8.8}, "K 3p": {"electrons_per_atom": 6.0, "centre_eV": -10.35, "lower_mark_eV": -10.4, "upper_mark_eV": -9.9}, "Hg 5d": {"electrons_per_atom": 9.7, "centre_eV": -4.84, "lower_mark_eV": -6.2, "upper_mark_eV": -1.5}, "F 2p": {"electrons_per_atom": 5.7, "centre_eV": -2.6, "lower_mark_eV": -5.0, "upper_mark_eV": -1.5}}, "states_at_the_fermi_level_per_eV_per_atom": 0.19, "mean_states_per_eV_per_atom_in_ranges_from_the_fermi_level": {"−1.5 to 0 eV": 0.31, "−0.3 to 0 eV": 0.083, "0 to 0.3 eV": 0.22, "0 to 1.5 eV": 0.044}, "shares_at_the_fermi_level_percent": {"F 2p": 64, "Hg 5d": 34, "the rest": 2}, "states_at_the_fermi_level_per_eV_per_atom_of_its_element": {"Hg 5d": 0.48, "F 2p": 0.2}}, "ground_state": {"method": "r²SCAN", "program": "our DFT code", "energy_above_hull_meV_per_atom": 14, "magnetic_order": "ferromagnetic", "kind_of_order_is_decided_in_this_method": false}, "notes_on_the_results": {"notes": ["Within 1.5 eV of the Fermi level the density of states, per eV and atom and averaged over about 0.1 eV, is highest (0.50) at −1.10 eV. It stays above half of that from −1.48 to −0.78 eV. Within 1.5 eV of the Fermi level it is lowest (0.000) at +1.45 eV.", "The remaining notes are on the crystal's structure and ground state.", "The magnetic order is undecided, since the lowest states are too close to rank with confidence.", "The Hg ions lie on a symmetry axis and, by a rough count from the net moment, may have their d level partly filled, and no run started from a Jahn–Teller distortion that alternates from ion to ion. So r²SCAN could have missed a gap that needs such a distortion, or an order of the orbitals or charges.", "The ground state's Fermi level lies about 0.2 eV below a gap of about 2.7 eV, with 1 hole between them for every 15 atoms."]}, "run_times": {"this_property": ["Our DFT code, r²SCAN single point with density of states (15 atoms, 245 k-points, 1,296-point k-mesh for the density of states, spin-polarised): 66 s on 16 vCPUs (Intel Xeon)."]}}